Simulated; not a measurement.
{"material": "amorphous SiO₂/largely crystalline HfO₂ with an oxide layer of 75% Sc and 25% Ba", "family": "dipole layers between amorphous silica and largely crystalline hafnia", "design": {"dopant": "Ba", "codopant": "Sc", "share": 75}, "added_cations_1e14_per_cm2": {"Ba": 1.81, "Sc": 5.44}, "method": "Learned potentials made this structure. NEP89 quenched the two films, and PET-MAD relaxed them, and then, with every mass set to 25 u, melted the middle of the stack at 5000 K, held it at 3200 K for 4.5 ps, cooled it to 1400 K in 9 ps and then to 100 K, and relaxed it. r²SCAN at 500 eV (PAW, Γ point, dipole correction) then relaxed it for up to 12 steps, towards 0.12 eV/Å. Atoms tagged 0 stayed where the potentials put them, and those tagged 2 moved as one body. The undoped stacks' and crystalline oxides' values were calculated beforehand in the DFT code, with the same PAW files. A threshold shift is the vacuum step of a blank, which is the same stack with a layer of HfO₂, less this stack's.", "check_against_measurements": "This method missed its check: for six elements, differences between mean shifts were 0.32 V off, where 0.25 was allowed and predicting no change gives 0.44. That supports a large change's direction, and not its size. The other quantities are unchecked. No measured shift was compared for Ba. Measured with Sc alone, in other stacks: −0.05 V for a whole film of its oxide, with fixed charge taken out (Adachi et al., ECS Transactions 11(4), 157, 2007).", "limits": "There is no silicon channel, gate metal or fixed charge, and the layer was put at the interface by hand. The potentials have no explicit long-range electrostatics. PET-MAD's energies favour large dipoles more than r²SCAN's do, so it probably exaggerates differences between layers. The slab's free faces can set its gap. The melt's height is fixed by an assumed volume for each oxide, which the added thickness mostly repeats.", "note": "This is one small glass. Its step scatters from glass to glass by 0.6 to 1.2 V, depending on the layer, so only the mean of many is a prediction. A state's shares are as the DFT code divides it among the atoms, and another division would give other shares.", "zero_of_the_shifts": "The blank only adds HfO₂ to HfO₂, which should shift nothing, yet its vacuum step lies 0.26 ± 0.05 V from that of the stack with no layer, for an unknown cause. So the zero of these shifts is unsure by about that much, and those from the blank were mostly more negative than the measured ones.", "threshold_shift_of_all_cells_V": {"mean": -0.555, "standard_error": 0.081, "cells": 128, "mean_from_the_stack_with_no_layer": -0.291}, "r2SCAN": {"vacuum_step_hafnia_less_silica_eV": -0.246, "slab_gap_eV": 4.163, "highest_filled_state_shares": {"O": 0.96, "Si": 0.0, "Hf": 0.04, "Sc": 0.0, "Ba": 0.0}, "lowest_empty_state_shares": {"O": 0.5, "Si": 0.06, "Hf": 0.11, "Sc": 0.29, "Ba": 0.03}, "threshold_shift_V": -1.15, "largest_force_left_eV_per_angstrom": 0.119, "dopants": {"Ba": {"effective_coordination_number": 6.71, "oxygen_bond_angstrom": 2.751, "share_of_its_oxygens_on_Si": 0.93, "share_of_its_oxygens_on_Hf": 0.2}, "Sc": {"effective_coordination_number": 4.33, "oxygen_bond_angstrom": 2.022, "share_of_its_oxygens_on_Si": 0.35, "share_of_its_oxygens_on_Hf": 0.65}}, "Si_O_Si_bridges": 42, "oxygens_on_one_Si": 12, "O_O_bonds": 0}, "structure_from_the_learned_potentials": {"cell_angstrom": [10.5, 10.5, 29.0], "elements": "O O Si O Si O O O O O Si Si O O O O O O O Si O O Si O O O O O Si O O O O Si O Si O Si O O Si O O O Si O O O Si O Si Si Si Si Si O O O O O O O O O Si Si Si Si O Si O Si O O O Hf O O O O O O O Hf Hf O O O O O Hf Hf O O O O O O Hf Hf O O Hf O Hf O O Hf Hf O Hf Hf O O Hf O Hf O O Hf O O O O O O Hf O Hf O O Hf O O O Hf O Hf Hf O O Hf Hf O O O O Sc Sc Sc O O O Sc O Ba O Ba O O O Sc Sc", "tags": "1110110010000111110001001100101010111010100110110100000000110000011111112122121211122221112122111121111112211221122212222121222211221112112221121111111111111111111", "positions_angstrom": [[2.605, 4.148, 12.388], [10.269, 4.754, 9.595], [1.151, 0.702, 9.218], [2.556, 7.418, 8.716], [1.27, 1.322, 12.136], [5.097, 1.975, 13.51], [2.048, 0.667, 7.889], [3.734, 3.728, 5.956], [1.166, 9.66, 9.798], [0.396, 8.59, 7.672], [4.088, 7.032, 8.366], [5.14, 9.681, 6.837], [4.251, 5.845, 7.278], [0.523, 2.742, 12.621], [8.392, 8.497, 14.314], [4.045, 1.742, 15.952], [0.374, 7.276, 10.071], [0.518, 5.457, 12.102], [7.866, 5.01, 7.567], [4.957, 4.532, 6.64], [5.914, 10.472, 8.038], [8.304, 10.407, 9.239], [1.022, 4.642, 8.529], [4.654, 8.32, 7.576], [8.644, 1.858, 10.86], [6.428, 9.017, 10.27], [7.579, 8.41, 7.867], [7.849, 2.363, 8.306], [5.153, 2.579, 15.037], [9.134, 9.117, 5.795], [6.611, 2.697, 15.801], [1.551, 3.405, 7.618], [6.884, 4.504, 9.871], [1.189, 8.236, 9.02], [6.441, 8.974, 12.803], [10.214, 5.92, 10.756], [6.305, 6.057, 11.974], [7.139, 3.821, 8.386], [3.943, 2.499, 11.006], [9.204, 5.132, 5.424], [3.215, 3.945, 10.881], [6.347, 9.361, 5.761], [3.873, 10.435, 6.164], [2.255, 4.499, 9.674], [5.376, 9.174, 11.567], [7.524, 7.031, 5.68], [1.083, 4.523, 14.548], [1.597, 1.521, 10.543], [2.306, 0.413, 6.306], [0.12, 0.317, 12.523], [7.704, 5.474, 6.018], [7.001, 9.549, 8.862], [0.225, 5.644, 5.811], [2.143, 3.384, 6.076], [7.676, 8.526, 6.242], [5.615, 3.677, 7.857], [6.231, 4.824, 5.612], [2.024, 1.841, 5.572], [5.26, 6.692, 9.442], [10.26, 1.369, 8.756], [0.423, 7.21, 5.355], [0.58, 5.734, 7.405], [1.295, 9.807, 5.64], [1.266, 4.502, 5.247], [0.193, 8.676, 6.08], [5.825, 5.587, 10.513], [1.098, 4.233, 12.997], [8.751, 1.473, 9.338], [8.84, 6.413, 11.38], [4.205, 1.476, 12.256], [4.151, 8.21, 11.662], [7.193, 9.649, 14.1], [9.192, 6.965, 21.919], [3.973, 3.067, 19.854], [7.442, 9.718, 23.692], [5.695, 8.429, 23.313], [4.932, 0.242, 11.558], [2.196, 4.446, 21.729], [3.96, 0.392, 20.076], [3.946, 2.035, 23.751], [5.055, 3.672, 17.675], [6.052, 5.9, 18.099], [7.278, 7.99, 17.003], [9.198, 3.187, 23.317], [0.444, 0.602, 22.218], [5.7, 4.437, 21.732], [0.448, 2.035, 23.746], [7.456, 3.276, 19.025], [0.532, 0.121, 19.886], [7.481, 5.538, 20.175], [9.193, 8.43, 23.311], [9.003, 9.828, 19.63], [3.939, 9.72, 23.687], [7.443, 7.278, 23.739], [3.872, 5.572, 20.049], [7.931, 0.473, 13.602], [2.375, 0.362, 17.888], [1.944, 7.944, 18.883], [7.444, 5.846, 22.212], [0.46, 1.587, 18.205], [7.256, 8.66, 19.769], [4.994, 6.725, 15.71], [5.796, 10.013, 19.61], [9.771, 3.182, 17.518], [2.374, 9.658, 19.53], [3.941, 7.28, 23.738], [3.944, 4.475, 23.684], [2.192, 4.304, 19.565], [5.079, 8.562, 16.47], [0.44, 9.721, 23.683], [3.942, 5.849, 22.212], [5.941, 5.05, 16.266], [4.714, 4.152, 14.908], [7.448, 2.033, 23.753], [3.944, 0.602, 22.225], [0.446, 4.476, 23.68], [8.649, 7.275, 15.849], [5.698, 9.688, 21.734], [2.195, 6.968, 21.914], [5.698, 3.184, 23.319], [2.197, 1.716, 21.93], [9.56, 8.134, 18.856], [5.694, 6.962, 21.922], [0.048, 7.283, 16.274], [2.191, 9.692, 21.729], [9.196, 4.441, 21.729], [2.197, 3.187, 23.315], [5.697, 1.712, 21.937], [4.046, 1.964, 18.212], [0.404, 2.982, 19.77], [9.195, 1.716, 21.933], [7.446, 0.599, 22.226], [4.634, 8.897, 18.401], [1.624, 5.207, 17.734], [9.095, 5.724, 18.009], [2.193, 8.432, 23.308], [2.197, 2.888, 17.968], [5.583, 4.522, 19.538], [0.443, 5.851, 22.207], [7.448, 4.474, 23.687], [9.188, 9.691, 21.732], [9.231, 4.243, 19.434], [0.478, 6.824, 18.175], [0.444, 7.28, 23.734], [7.636, 5.68, 15.132], [3.406, 9.207, 15.639], [7.473, 0.609, 20.164], [7.89, 5.498, 13.001], [2.518, 0.437, 15.77], [7.654, 7.006, 18.793], [9.124, 0.61, 18.026], [2.704, 1.118, 12.91], [0.921, 1.666, 16.107], [7.546, 1.972, 17.567], [8.428, 3.736, 13.116], [9.07, 9.056, 11.585], [5.843, 0.925, 18.102], [3.854, 6.471, 13.388], [6.199, 9.796, 15.335], [0.453, 5.606, 20.033], [4.405, 4.969, 10.934], [8.962, 1.938, 12.785], [0.958, 3.776, 16.406]]}, "structure_after_r2SCAN": {"cell_angstrom": [10.5, 10.5, 29.0], "elements": "O O Si O Si O O O O O Si Si O O O O O O O Si O O Si O O O O O Si O O O O Si O Si O Si O O Si O O O Si O O O Si O Si Si Si Si Si O O O O O O O O O Si Si Si Si O Si O Si O O O Hf O O O O O O O Hf Hf O O O O O Hf Hf O O O O O O Hf Hf O O Hf O Hf O O Hf Hf O Hf Hf O O Hf O Hf O O Hf O O O O O O Hf O Hf O O Hf O O O Hf O Hf Hf O O Hf Hf O O O O Sc Sc Sc O O O Sc O Ba O Ba O O O Sc Sc", "tags": "1110110010000111110001001100101010111010100110110100000000110000011111112122121211122221112122111121111112211221122212222121222211221112112221121111111111111111111", "positions_angstrom": [[2.624, 4.207, 12.267], [10.226, 4.708, 9.534], [1.125, 0.695, 9.197], [2.556, 7.418, 8.716], [1.219, 1.439, 12.139], [5.124, 2.194, 13.258], [2.048, 0.667, 7.889], [3.734, 3.728, 5.956], [1.153, 9.661, 9.804], [0.396, 8.59, 7.672], [4.088, 7.032, 8.366], [5.14, 9.681, 6.837], [4.251, 5.845, 7.278], [0.512, 2.87, 12.628], [8.217, 8.572, 13.988], [4.093, 2.196, 15.688], [0.318, 7.267, 9.985], [0.503, 5.521, 11.937], [7.866, 5.01, 7.567], [4.957, 4.532, 6.64], [5.914, 10.472, 8.038], [8.271, 10.434, 9.286], [1.022, 4.642, 8.529], [4.654, 8.32, 7.576], [8.86, 1.973, 10.775], [6.413, 9.034, 10.267], [7.579, 8.41, 7.867], [7.849, 2.363, 8.306], [5.28, 2.885, 14.753], [9.134, 9.117, 5.795], [6.734, 2.848, 15.482], [1.551, 3.405, 7.618], [6.924, 4.504, 9.869], [1.189, 8.236, 9.02], [5.962, 8.9, 12.817], [10.131, 5.92, 10.638], [6.252, 6.161, 11.903], [7.139, 3.821, 8.386], [3.85, 2.506, 10.813], [9.204, 5.132, 5.424], [3.229, 3.993, 10.774], [6.347, 9.361, 5.761], [3.873, 10.435, 6.164], [2.257, 4.61, 9.621], [5.198, 9.199, 11.402], [7.524, 7.031, 5.68], [1.196, 4.913, 14.335], [1.476, 1.556, 10.524], [2.306, 0.413, 6.306], [0.106, 0.434, 12.618], [7.704, 5.474, 6.018], [7.001, 9.549, 8.862], [0.225, 5.644, 5.811], [2.143, 3.384, 6.076], [7.676, 8.526, 6.242], [5.615, 3.677, 7.857], [6.231, 4.824, 5.612], [2.024, 1.841, 5.572], [5.33, 6.693, 9.362], [10.247, 1.288, 8.616], [0.423, 7.21, 5.355], [0.58, 5.734, 7.405], [1.295, 9.807, 5.64], [1.266, 4.502, 5.247], [0.193, 8.676, 6.08], [5.862, 5.613, 10.454], [1.128, 4.368, 12.862], [8.788, 1.479, 9.292], [8.77, 6.431, 11.262], [4.18, 1.569, 12.112], [3.942, 8.279, 11.245], [7.002, 9.707, 13.803], [9.292, 7.541, 21.585], [4.077, 3.618, 19.539], [7.542, 10.294, 23.358], [5.795, 9.005, 22.978], [4.827, 0.287, 11.434], [2.296, 5.021, 21.395], [4.058, 0.977, 19.746], [4.046, 2.611, 23.417], [5.179, 4.125, 17.353], [6.096, 6.418, 17.821], [7.33, 8.395, 16.67], [9.298, 3.762, 22.983], [0.544, 1.177, 21.884], [5.8, 5.013, 21.398], [0.548, 2.611, 23.412], [7.547, 3.826, 18.709], [0.633, 0.648, 19.57], [7.603, 6.072, 19.843], [9.293, 9.006, 22.977], [9.109, 10.353, 19.312], [4.039, 10.295, 23.353], [7.543, 7.853, 23.405], [3.967, 6.122, 19.715], [7.723, 0.403, 13.013], [2.458, 0.902, 17.607], [2.019, 8.509, 18.5], [7.544, 6.422, 21.878], [0.556, 2.102, 17.944], [7.349, 9.205, 19.454], [4.909, 7.114, 15.457], [5.886, 10.541, 19.308], [9.886, 3.738, 17.264], [2.502, 10.178, 19.214], [4.041, 7.855, 23.404], [4.044, 5.05, 23.35], [2.301, 4.872, 19.255], [5.052, 8.948, 16.248], [0.54, 10.296, 23.349], [4.042, 6.424, 21.878], [5.933, 5.518, 16.013], [4.941, 4.477, 14.546], [7.548, 2.609, 23.419], [4.044, 1.177, 21.89], [0.546, 5.052, 23.346], [8.707, 7.531, 15.645], [5.798, 10.264, 21.4], [2.295, 7.544, 21.58], [5.798, 3.759, 22.985], [2.297, 2.291, 21.596], [9.639, 8.647, 18.547], [5.794, 7.538, 21.588], [0.122, 7.823, 15.909], [2.291, 10.267, 21.395], [9.296, 5.016, 21.395], [2.297, 3.763, 22.981], [5.797, 2.288, 21.603], [4.106, 2.443, 17.933], [0.49, 3.524, 19.495], [9.295, 2.292, 21.599], [7.546, 1.174, 21.892], [4.655, 9.4, 18.179], [1.741, 5.762, 17.416], [9.152, 6.287, 17.586], [2.293, 9.007, 22.974], [2.286, 3.422, 17.702], [5.691, 5.025, 19.234], [0.543, 6.426, 21.873], [7.548, 5.05, 23.353], [9.288, 10.267, 21.398], [9.335, 4.795, 19.095], [0.576, 7.386, 17.812], [0.544, 7.856, 23.4], [7.682, 5.908, 14.972], [3.419, 9.662, 15.452], [7.572, 1.159, 19.811], [7.83, 5.568, 12.911], [2.556, 0.914, 15.466], [7.723, 7.546, 18.495], [9.233, 1.132, 17.711], [2.695, 1.266, 12.865], [0.996, 2.164, 15.852], [7.604, 2.413, 17.32], [8.351, 3.792, 12.984], [9.19, 9.092, 11.547], [5.898, 1.41, 17.795], [3.78, 6.672, 13.181], [6.202, 10.14, 15.115], [0.522, 6.175, 19.67], [4.458, 4.949, 10.82], [8.89, 1.989, 12.719], [1.066, 4.264, 16.194]]}, "run_times": ["melt and quench of 2 cells with the learned potential PET-MAD, 64 runs (163 atoms): 2,089 to 5,390 s each on 4 vCPUs (AMD EPYC, Intel Xeon).", "r²SCAN relaxation, 128 runs (163 atoms): 116 to 1,160 s each on 16 vCPUs (AMD EPYC, Intel Xeon).", "HSE06 single point, 4 runs (163 atoms): 442 to 1,558 s each on 16 vCPUs (AMD EPYC, Intel Xeon)."]}